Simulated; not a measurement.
{"formula": "RhIrPt", "space_group": "I4mm", "property": "Mössbauer parameters", "of": {"nucleus": "193Ir"}, "method": {"name": "r²SCAN", "program": "dft", "known_error": "These runs use's own PAW data, which differ from the ground state's."}, "notes": ["Spin–orbit coupling is left out, which can move the gradients at and beside Ir and Pt. In our tests it moved some heavy elements' by next to nothing, and Bi's in Bi₂Se₃ by over half."], "structure": {"cell": {"a": 2.726, "c": 11.642}, "sites": [["Rh", "2a", 0, 0, 0], ["Ir", "2a", 0, 0, 0.3439], ["Pt", "2a", 0, 0, 0.6731]], "relaxed_in": "r²SCAN", "starting_structure": "a calculated one from the Alexandria database"}, "values": {"sites": {"Ir": {"isomer_shift_mm_per_s": 0.11, "quadrupole_splitting_mm_per_s": 0.11, "Vzz_1e21_V_per_m2": 0.69, "asymmetry": 0, "Vzz_axis": "along c"}}}, "ground_state": {"method": "r²SCAN", "program": "dft", "energy_above_hull_meV_per_atom": 43, "magnetic_order": "none"}, "notes_on_the_results": {"notes": ["The parameters are for atoms at rest. Velocities are for the γ ray of 73 keV. The splitting has the sign of eQVzz, for the ground level's tabulated quadrupole moment Q of +751 mb (Stone, IAEA, INDC(NDS)-0833, 2021).", "At Ir, a coarser mesh of k-points changes the quadrupole splitting by 0.01 mm/s.", "By Löwdin's projections in the DFT code, Ir's d orbitals hold 7.85 electrons, and dxy + dx²−y² − (dxz + dyz)/2 − dz² is −0.02, with z along the axis of Vzz. These counts move charge from anions to cations, so they compare only between sites with like neighbours, and to about 0.03 electron. A positive imbalance makes Vzz more positive, but uneven p orbitals, which aren't counted, often outweigh it.", "The isomer shift is against Ir metal, from the density at the nucleus by a straight line that is fitted to the measured shifts of 7 sites. So few sites make the known error itself unsure, and five of them are complex ions, which we calculated in salts of our own choice."]}, "run_times": {"this_property": ["r²SCAN single point with electric field gradients (3 atoms, 24,696 k-points): 2.0 min on 4 vCPUs (Intel Xeon).", "r²SCAN single point with electric field gradients on a coarser k-mesh as a check (3 atoms, 9,000 k-points): 44 s on 4 vCPUs (Intel Xeon).", "r²SCAN single point (3 atoms, 4,608 k-points): 29 s on 4 vCPUs (Intel Xeon).", "Together these used 13 vCPU-minutes."]}}